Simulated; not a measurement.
{"formula": "RbPaTiO5", "space_group": "C2/c", "property": "spin–orbit splittings at the band edges", "method": {"name": "r²SCAN with spin–orbit coupling", "program": "dft", "known_error": "In our tests on 11 semiconductors with no atom heavier than tellurium, r²SCAN's split-off energies were typically 5% under the measured ones (in Carrier and Wei, arXiv:cond-mat/0403409), while its gaps are usually too narrow, and its spin splittings have had only one test against measurement (Sakano et al., arXiv:1205.3005)."}, "notes": ["The bands, and so the gap, were made self-consistent with spin–orbit coupling, with no atom moved.", "The crystal has an inversion, which with time reversal keeps every level twofold, so no band's spins are split.", "Coordinates of k are in the reciprocal axes of the conventional cell.", "The remaining notes are on the crystal's structure and ground state.", "Few compounds of Pa have been made, so a missing competing phase is likelier than usual.", "Where empty 5f levels set the gap, that in r²SCAN can be far narrower than a hybrid functional's, and we haven't tested it against measurement.", "With spin–orbit coupling a gap in r²SCAN is usually too narrow, so it needn't be nearer the real one than the gap without."], "structure": {"cell": {"a": 7.575, "b": 10.021, "c": 8.102, "beta": 115.34}, "sites": [["Rb", "4e", 0, 0.3333, 0.25], ["Pa", "4a", 0, 0, 0], ["Ti", "4e", 0, 0.6895, 0.25], ["O", "4e", 0, 0.0612, 0.25], ["O", "8f", 0.0828, 0.2027, 0.6134], ["O", "8f", 0.1965, 0.4213, 0.8935]], "relaxed_in": "r²SCAN", "starting_structure": "a calculated one from the Alexandria database"}, "values": {"r²SCAN_gap_without_the_coupling_eV": 3.66, "r²SCAN_gap_with_the_coupling_eV": 3.34, "valence_top_at": "zone-boundary point k = (0, 1, 0)", "conduction_bottom_at": "zone-boundary point k = (0, 1, 0)", "valence_spin_splitting_meV": 0, "valence_spin_splitting_coefficient_α_eV_Å": 0, "conduction_spin_splitting_meV": 0, "conduction_spin_splitting_coefficient_α_eV_Å": 0}, "ground_state": {"method": "r²SCAN", "program": "dft", "energy_above_hull_meV_per_atom": 35, "magnetic_order": "none"}, "notes_on_the_results": {"notes": ["Without the coupling, the conduction edge at the zone-boundary point k = (0, 1, 0) has three levels within 163 meV. With it, the second pair of levels there lies 101 meV higher than the first, and the third 365 meV higher. The closest fit to one threefold level has a split-off energy of 284 meV, with the reverse of the coupling's sign in p orbitals. That doesn't count as a value, since they may be unrelated f levels of Pa.", "Without the coupling, the valence edge isn't a threefold level that lies clear of the other bands, so it gets no split-off energy."]}, "run_times": {"this_property": ["r²SCAN+SOC single point with band energies (16 atoms, 36 k-points, with a search for the band edges over many further k-points): 27 s on 16 vCPUs (Intel Xeon)."]}}